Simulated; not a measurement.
{"formula": "SrSnSe2F", "space_group": "P4/nmm", "property": "optical response and colour of a metal", "method": {"name": "r²SCAN", "program": "dft", "known_error": "In our tests on 21 metals, its reflectance near 633 nm missed the measured one by 4 percentage points in the median, but by 19 to 28 in copper, TiN and AuAl₂, and in an earlier test by 38 in VN."}, "notes": ["The spectrum is that of independent particles, without local fields or spin–orbit coupling. The free electrons' damping isn't calculated, but taken as 0.1 eV. The transitions between bands are smeared by 0.1 eV, and their lifetimes, which would smooth peaks and dips, are left out.", "A reflectance is a flat surface's at normal incidence, and the colour is that of its mirror reflection in daylight. They and ε are means over polarisations. The film is free-standing and has that mean ε, and the sunlight is AM1.5G. The sphere is far smaller than the wavelength, and a value for a range is a mean over photon energy. The dip is the lowest clear local minimum from 390 to 750 nm, and its place is only rough.", "Local fields would change ε most for light polarised perpendicular to its layers.", "The lowest plasmon is taken as the first energy at which ε₁ rises through zero with an ε₂ under 2, or under 5 if that zero is sharp. The strongest peak of energy loss can lie far higher."], "values": {"unscreened_plasma_energy_of_free_electrons_eV": 3.8, "least_unscreened_plasma_energy_over_polarisations_eV": 0.08, "polarisation_of_plasmon_and_onset": "across c", "lowest_plasmon_eV": 3.23, "interband_onset_eV": 1.08, "width_of_clear_window_above_plasmon_eV": 0.0, "reflectance_percent": {"450 nm": 31, "550 nm": 21, "633 nm": 16, "650 nm": 19}, "permittivity_at_633_nm": {"ε1": 2.7, "ε2": 2.2}, "dip_in_reflectance": {"wavelength_nm": 600, "reflectance_percent": 14}, "interband_ε2": {"0.5 eV": 0.03, "0.75 eV": 0.45, "1 eV": 0.79, "1.25 eV": 1.8, "1.5 eV": 3.3, "2 eV": 1.7, "3 eV": 6.4, "5 eV": 6.0}, "colour_CIELAB": {"L*": 52, "a*": -4, "b*": -18, "C*": 18}, "sunlight_absorbed_by_an_opaque_piece_percent": 64, "daylight_through_a_10_nm_film_percent": 72, "width_of_hyperbolic_range_eV": 0.99, "absorption_of_a_small_sphere_in_water_um2_per_um3": {"400 to 700 nm": 14, "700 to 1350 nm": 16}, "mean_interband_ε2_from_800_to_2500_nm": 1.3}, "structure": {"origin_choice": 2, "cell": {"a": 4.001, "c": 15.12}, "sites": [["Sr", "2c", 0.25, 0.25, 0.0963], ["Sn", "2c", 0.25, 0.25, 0.6427], ["Se", "2c", 0.25, 0.25, 0.3975], ["Se", "2c", 0.25, 0.25, 0.8101], ["F", "2a", 0.75, 0.25, 0]], "relaxed_in": "r²SCAN", "starting_structure": "a calculated one from the Alexandria database"}, "ground_state": {"method": "r²SCAN", "program": "dft", "energy_above_hull_meV_per_atom": 44, "magnetic_order": "none"}, "notes_on_the_results": {"notes": ["The free electrons' plasma energy is 3.80 eV (4.7 across c and 0.1 along c). The plasmon is given for light polarised across c, where the crystal conducts best. That polarisation's ε₁ first rises through zero at 1.57 eV, but with an ε₂ of 4.7 that is too damped to count as a plasmon. With such a loss a zero counts only if its width is under a fifth of its energy, and this one's width is more than that energy. The lowest zero that is sharp, or has little loss, is the plasmon at 3.23 eV. By axis, the lowest plasmons are: 3.23 eV (a zero at 1.57 eV is too damped) across c and none under 8 eV along c.", "Up to 8 eV, the mean ε₂ of the transitions between bands has local peaks of 3.7 at 1.6 eV, 7.1 at 2.9 eV and 7.0 at 5.8 eV. For light polarised across c, the ε₂ of the transitions between bands first reaches 1 at 1.08 eV. It is over 1 at the plasmon, so no clear window, in which it would stay under 1, opens there.", "Between 0.5 and 5 eV, a small sphere of it in water absorbs with its most prominent peak at 3.15 eV, where its cross-section for each volume is 47 μm² per μm³ and ε is −1.5 + 3.9i for the polarisation that absorbs most. The sphere's plasmon needs ε₁ near −3.5 and a small ε₂.", "From 0.3 eV, the lowest energy that is looked at, to 1.29 eV the crystal is hyperbolic: ε₁ is negative for one polarisation and positive for another, and in both larger in size than ε₂. The loss matters least at 0.74 eV, where ε is −30 + 5.7i across c and 7.5 + 0.37i along c. Its upper end is set by the negative ε₁, and just beyond it ε is −3.0 + 3.3i across c."]}, "run_times": {"this_property": ["r²SCAN single point with independent-particle optics (10 atoms, 256 k-points, 128-point k-mesh for the optics, 142 bands, k·p interpolation between the k-points): 82 s on 4 vCPUs (AMD EPYC)."]}}